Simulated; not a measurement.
{"formula": "Y6AgTe5", "space_group": "C2/m", "property": "relaxed structure and formation energy", "method": {"name": "r²SCAN+rVV10", "program": "dft"}, "notes": ["A learned potential took the relaxation's first steps, and DFT finished it. No distortion of lower symmetry was looked for, except any that an order of spins or orbitals brings, so the crystal may be unstable against one.", "The values with spin–orbit coupling rest on a further run, with no atom moved. All the others leave it out.", "The hull is built from a list of measured and predicted phases of these elements, in the same method. Most of those were relaxed by a learned potential and then loosely by DFT, which in a few left the potential's cell as it was.", "In our tests the cohesive energies of 22 transition metals missed by 0.4 eV per atom on average, and a compound carries its elements' errors in proportion.", "The states at the Fermi level are averaged over about 0.1 eV.", "A label such as Y1 counts that element's sites, in the structure's order.", "The formation energy is relative to fcc Ag, hcp Y (ferromagnetic in r²SCAN+rVV10, unlike the real metal; the moments lower that metal by about 40 meV per Y atom) and trigonal Te.", "Our list of phases has no other structure of this formula, so none was compared."], "structure": {"cell": {"a": 7.515, "b": 12.983, "c": 7.494, "beta": 109.44}, "sites": [["Ag", "2a", 0, 0, 0], ["Y", "4i", 0.2323, 0, 0.7566], ["Y", "8j", 0.2343, 0.1572, 0.2347], ["Te", "2d", 0, 0.5, 0.5], ["Te", "4g", 0, 0.3357, 0], ["Te", "4h", 0, 0.1764, 0.5]], "relaxed_in": "r²SCAN+rVV10", "before_relaxation": {"source": "a calculated one from the Alexandria database", "space_group": "C2/m", "cell": {"a": 7.545, "b": 13.068, "c": 7.535, "beta": 109.58}, "sites": [["Ag", "2a", 0, 0, 0], ["Y", "4i", 0.2345, 0, 0.7536], ["Y", "8j", 0.2366, 0.1593, 0.2367], ["Te", "2d", 0, 0.5, 0.5], ["Te", "4g", 0, 0.3362, 0], ["Te", "4h", 0, 0.1757, 0.5]]}}, "values": {"formation_energy_eV_per_atom": -1.365, "energy_above_hull_meV_per_atom": 3, "cohesive_energy_eV_per_atom": 4.84, "band_gap_eV": 0.0, "states_at_fermi_level_per_eV_per_atom": 0.36, "unenhanced_sommerfeld_coefficient_mJ_per_K2_per_mol_of_atoms": 0.85, "density_g_per_cm3": 6.16, "volume_Å3_per_atom": 28.73, "magnetic_order": "none", "formation_energy_with_spin_orbit_eV_per_atom": -1.359, "band_gap_with_spin_orbit_eV": 0.0, "states_at_fermi_level_with_spin_orbit_per_eV_per_atom": 0.36, "dimensions_of_bonding": 3, "is_polar": false, "nearest_neighbours_Å": {"Ag–Y": 2.88, "Y–Te": 3.07}, "neighbours": {"Ag": "6 Y (4 at 2.88 and 2 at 2.91 Å) [octahedron]", "Y1": "1 Ag at 2.91 Å and 5 Te (2 at 3.08, 2 at 3.12 and 1 at 3.21 Å)", "Y2": "1 Ag at 2.88 Å and 5 Te (2 at 3.07, 2 at 3.08 and 1 at 3.16 Å)", "Te1": "6 Y (4 at 3.08 and 2 at 3.21 Å)", "Te2": "6 Y (2 at 3.07 and 4 at 3.08 Å)", "Te3": "6 Y (2 at 3.07, 2 at 3.12 and 2 at 3.16 Å)"}, "lowest_mixture_of_other_formulas": [{"formula": "YTe", "space_group": "P6_3/mmc", "share_of_atoms": 0.833, "formation_energy_eV_per_atom": -1.578, "structure_is_by_analogy": true}, {"formula": "YAg", "space_group": "Pm-3m", "share_of_atoms": 0.167, "formation_energy_eV_per_atom": -0.317, "structure_is_from": "the Materials Project"}], "energy_above_that_mixture_meV_per_atom": 3}, "notes_on_the_results": {"notes": ["Through its 5 Te, each Y shares edges with 8 Y, and corners with 9 Y (Y–Te–Y 82 to 180°). That count leaves out Ag.", "The YTe in the mixture lies 35 meV per atom below a measured form, which is in space group Fm-3m (COD 9008769).", "The relaxed crystal is itself among the listed phases, one from Alexandria.", "No lower state came from starting with parallel spins."], "on_the_method": {"known_error": "On compounds with a large volume per atom in our tests, it missed measured formation enthalpies by 0.06 eV per atom and volumes by 1.7% on average. Its competing phases and elements may have used any of our builds. Put on one zero, their energies agreed within 0.13 meV per atom in nine of ten, but about one magnetic run in fifty ended in another state."}}, "run_times": {"relaxation_and_ground_state": ["The learned potential PET-MAD, first guess at the structure, which DFT may not use (12 atoms): 12 s on 4 vCPUs (AMD EPYC).", "r²SCAN+rVV10 single point (12 atoms, 3×3×3 k-mesh, spin-polarised): 22 s on 4 vCPUs (AMD EPYC).", "r²SCAN+rVV10 single point, 4 runs (12 atoms): from 6 s (96 k-points, light settings) to 15 s (288 k-points) on 16 vCPUs (AMD EPYC), summing to 46 s.", "r²SCAN+rVV10 relaxation (12 atoms, 5×5×5 k-mesh, 5 steps): 17 s on 16 vCPUs (AMD EPYC).", "r²SCAN+rVV10 single point with band energies (12 atoms, 135 k-points, bands at 211 k-points): 22 s on 16 vCPUs (AMD EPYC).", "r²SCAN+rVV10 single point with density of states (12 atoms, 4×4×4 k-mesh, 8×8×8 k-mesh for the density of states): 13 s on 16 vCPUs (AMD EPYC).", "r²SCAN+rVV10+SOC single point with density of states (12 atoms, 4×4×4 k-mesh, 8×8×8 k-mesh for the density of states): 51 s on 16 vCPUs (AMD EPYC).", "Together these used 42 vCPU-minutes."]}}